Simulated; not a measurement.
{"material": "amorphous SiO₂/largely crystalline HfO₂ with an oxide layer of 75% Dy and 25% Zr", "family": "dipole layers between amorphous silica and largely crystalline hafnia", "design": {"dopant": "Dy", "codopant": "Zr", "share": 25}, "added_cations_1e14_per_cm2": {"Dy": 5.44, "Zr": 1.81}, "method": "Learned potentials made this structure. NEP89 quenched the two films, and PET-MAD relaxed them, and then, with every mass set to 25 u, melted the middle of the stack at 5000 K, held it at 3200 K for 4.5 ps, cooled it to 1400 K in 9 ps and then to 100 K, and relaxed it. r²SCAN in our DFT code at 500 eV (PAW, Γ point, dipole correction) then relaxed it for up to 12 steps, towards 0.12 eV/Å. Atoms tagged 0 stayed where the potentials put them, and those tagged 2 moved as one body. The undoped stacks' and crystalline oxides' values were calculated beforehand in our DFT code, with the same PAW files. A threshold shift is the vacuum step of a blank, which is the same stack with a layer of HfO₂, less this stack's. The learned potential is poor for open 4f shells, so it melted Y in place of Dy, and only the DFT relaxation tells the two apart. There Dy is trivalent, with its 4f electrons held in the core, so their levels are left out of the gap.", "check_against_measurements": "This method missed its check: for six elements, differences between mean shifts were 0.32 V off, where 0.25 was allowed and predicting no change gives 0.44. That supports a large change's direction, and not its size. The other quantities are unchecked. Measured with Dy alone, in other stacks: about −0.25 V from a 1 nm cap, of which an unknown share reached the interface (Van Elshocht et al., Journal of Vacuum Science and Technology B 27, 209, 2009). No measured shift was compared for Zr.", "limits": "There is no silicon channel, gate metal or fixed charge, and the layer was put at the interface by hand. The potentials have no explicit long-range electrostatics. PET-MAD's energies favour large dipoles more than r²SCAN's do, so it probably exaggerates differences between layers. The slab's free faces can set its gap. The melt's height is fixed by an assumed volume for each oxide, which the added thickness mostly repeats.", "note": "This is one small glass. Its step scatters from glass to glass by 0.6 to 1.2 V, depending on the layer, so only the mean of many is a prediction. A state's shares are as our DFT code divides it among the atoms, and another division would give other shares.", "caution": "Some of these results are doubtful; see the notes after them.", "zero_of_the_shifts": "The blank only adds HfO₂ to HfO₂, which should shift nothing, yet its vacuum step lies 0.26 ± 0.05 V from that of the stack with no layer, for an unknown cause. So the zero of these shifts is unsure by about that much, and those from the blank were mostly more negative than the measured ones.", "threshold_shift_of_all_cells_V": {"mean": -0.361, "standard_error": 0.074, "cells": 127, "mean_from_the_stack_with_no_layer": -0.1}, "r2SCAN": {"vacuum_step_hafnia_less_silica_eV": -1.621, "slab_gap_eV": 4.318, "highest_filled_state_shares": {"O": 0.93, "Si": 0.0, "Hf": 0.01, "Dy": 0.06, "Zr": 0.0}, "lowest_empty_state_shares": {"O": 0.37, "Si": 0.0, "Hf": 0.61, "Dy": 0.0, "Zr": 0.01}, "threshold_shift_V": 0.256, "largest_force_left_eV_per_angstrom": 0.108, "dopants": {"Dy": {"effective_coordination_number": 4.57, "oxygen_bond_angstrom": 2.226, "share_of_its_oxygens_on_Si": 0.48, "share_of_its_oxygens_on_Hf": 0.52}, "Zr": {"effective_coordination_number": 5.3, "oxygen_bond_angstrom": 2.07, "share_of_its_oxygens_on_Si": 0.3, "share_of_its_oxygens_on_Hf": 0.6}}, "Si_O_Si_bridges": 41, "oxygens_on_one_Si": 14, "O_O_bonds": 0}, "structure_from_the_learned_potentials": {"cell_angstrom": [10.5, 10.5, 29.0], "elements": "O O O O O Si Si O Si Si Si Si O O O O O O Si O O O Si O Si Si O Si Si O O O O O O Si O O O O Si O O O O Si Si Si O O O Si Si Si O O O O O O O Si O O O Si O O Si Si O O Hf O O O Hf Hf O O O O Hf O O Hf O O Hf O Hf O O O Hf O O O O O Hf Hf O O O O O O O Hf O O O O O O O Hf Hf Hf Hf O O O O O Hf O O Hf Hf O O Hf Hf O O Hf Hf O Hf Hf O O O O Dy O Zr O Dy O O O O Dy O O Dy O Dy O Dy O Zr", "tags": "000111011101001011000011101100111010001100010100101011000010011110001111122112112121112111222211122221122222211211121122211122222212112112111221111111111111111111111", "positions_angstrom": [[0.65, 7.372, 8.498], [7.923, 1.244, 8.726], [8.606, 9.774, 5.713], [9.689, 5.732, 17.544], [1.316, 5.206, 10.515], [7.735, 6.938, 9.909], [7.054, 9.508, 6.156], [6.651, 7.853, 10.692], [7.811, 2.867, 9.076], [6.718, 8.958, 11.931], [3.577, 5.791, 7.088], [4.574, 0.315, 11.032], [9.646, 9.429, 8.021], [1.666, 3.479, 5.161], [9.113, 7.761, 10.024], [0.365, 2.667, 7.259], [6.703, 2.92, 16.665], [4.105, 6.576, 13.53], [6.63, 6.561, 6.891], [2.725, 1.775, 6.783], [2.504, 6.864, 6.489], [7.392, 6.573, 8.336], [1.78, 0.386, 16.776], [0.521, 1.098, 11.31], [8.313, 5.777, 16.582], [6.426, 0.661, 8.464], [5.434, 0.308, 9.661], [8.692, 4.237, 11.402], [10.016, 9.482, 6.453], [9.395, 3.806, 5.388], [8.954, 3.2, 10.17], [8.013, 5.583, 10.805], [3.649, 3.643, 10.163], [0.58, 0.2, 6.27], [7.785, 3.4, 12.437], [1.262, 1.297, 7.272], [8.175, 3.65, 7.702], [7.003, 2.709, 5.462], [6.34, 3.224, 9.842], [3.7, 6.135, 10.932], [0.353, 3.848, 6.113], [1.536, 0.612, 8.701], [5.041, 6.431, 7.18], [2.993, 0.075, 10.809], [3.737, 4.37, 6.342], [3.901, 5.485, 12.408], [5.783, 1.675, 5.771], [3.136, 2.977, 5.777], [3.084, 0.362, 15.881], [4.432, 2.27, 5.044], [1.597, 9.379, 17.479], [7.929, 3.869, 6.115], [2.863, 5.076, 10.024], [1.431, 0.236, 10.311], [6.676, 9.743, 7.729], [6.801, 7.912, 5.986], [5.627, 1.62, 7.406], [6.175, 0.134, 5.33], [5.073, 4.347, 12.178], [0.434, 5.36, 6.729], [0.163, 8.031, 6.036], [10.278, 8.51, 9.213], [0.708, 9.261, 10.282], [0.447, 1.18, 16.242], [7.017, 10.328, 16.147], [0.928, 6.899, 6.942], [2.892, 5.455, 8.52], [7.207, 5.324, 6.004], [5.054, 3.25, 10.922], [0.906, 5.373, 12.084], [10.089, 4.431, 12.21], [6.984, 8.118, 13.332], [8.965, 0.511, 15.872], [1.635, 0.131, 21.943], [10.38, 8.236, 23.953], [8.49, 3.817, 19.283], [1.75, 5.476, 19.766], [3.383, 1.547, 22.426], [3.39, 7.644, 15.814], [8.605, 7.614, 18.625], [6.884, 0.177, 23.898], [1.526, 3.884, 18.535], [10.381, 6.796, 22.429], [7.131, 5.501, 17.668], [8.7, 2.046, 14.588], [8.558, 5.768, 19.591], [5.131, 7.91, 22.139], [4.339, 5.993, 17.975], [1.66, 10.429, 19.778], [3.886, 3.116, 16.856], [5.132, 9.384, 23.528], [8.643, 5.382, 21.943], [3.382, 0.178, 23.899], [8.629, 7.908, 22.141], [3.456, 7.898, 17.739], [1.722, 6.875, 18.248], [6.764, 6.404, 20.312], [6.878, 8.236, 23.956], [5.132, 2.662, 22.136], [6.883, 5.426, 23.898], [5.132, 4.133, 23.526], [3.355, 2.754, 18.788], [9.475, 10.009, 14.186], [10.385, 5.427, 23.903], [3.382, 5.428, 23.901], [3.383, 8.238, 23.954], [8.643, 0.13, 21.943], [1.634, 5.38, 21.944], [10.384, 0.176, 23.901], [10.478, 7.86, 17.686], [10.488, 1.202, 20.31], [8.632, 2.659, 22.141], [3.397, 1.298, 20.334], [8.69, 4.65, 15.5], [2.349, 4.916, 12.813], [1.631, 7.909, 22.142], [7.872, 7.226, 15.873], [7.325, 8.748, 17.488], [3.38, 6.798, 22.428], [6.88, 6.797, 22.429], [1.632, 9.383, 23.528], [3.546, 9.367, 19.33], [5.14, 1.248, 18.321], [1.479, 4.653, 15.567], [5.137, 0.134, 21.943], [10.384, 2.986, 23.95], [8.632, 9.382, 23.528], [6.88, 2.988, 23.952], [1.635, 2.659, 22.139], [1.634, 4.132, 23.528], [8.907, 0.053, 19.784], [3.384, 2.987, 23.953], [6.93, 9.561, 19.309], [4.97, 5.492, 19.894], [6.881, 1.549, 22.427], [10.417, 6.275, 20.269], [8.599, 1.184, 18.117], [8.635, 4.132, 23.528], [5.177, 0.002, 19.825], [6.952, 1.374, 20.325], [7.168, 2.549, 18.651], [10.383, 1.546, 22.426], [5.133, 5.383, 21.942], [3.382, 6.722, 20.317], [5.228, 9.677, 11.999], [4.848, 1.811, 11.606], [5.534, 7.402, 14.919], [3.355, 4.186, 20.202], [5.318, 4.513, 16.863], [5.954, 5.193, 15.102], [0.211, 3.699, 16.72], [2.027, 1.211, 18.221], [10.494, 9.272, 19.547], [5.466, 3.759, 18.954], [0.193, 7.518, 15.672], [5.092, 1.181, 16.025], [7.873, 10.068, 11.76], [9.285, 9.379, 17.029], [9.205, 1.044, 12.506], [5.429, 8.296, 17.15], [1.927, 6.466, 14.726], [5.732, 2.201, 14.303], [9.278, 7.893, 14.052], [0.49, 6.735, 12.881], [7.165, 3.43, 14.404]]}, "structure_after_r2SCAN": {"cell_angstrom": [10.5, 10.5, 29.0], "elements": "O O O O O Si Si O Si Si Si Si O O O O O O Si O O O Si O Si Si O Si Si O O O O O O Si O O O O Si O O O O Si Si Si O O O Si Si Si O O O O O O O Si O O O Si O O Si Si O O Hf O O O Hf Hf O O O O Hf O O Hf O O Hf O Hf O O O Hf O O O O O Hf Hf O O O O O O O Hf O O O O O O O Hf Hf Hf Hf O O O O O Hf O O Hf Hf O O Hf Hf O O Hf Hf O Hf Hf O O O O Dy O Zr O Dy O O O O Dy O O Dy O Dy O Dy O Zr", "tags": "000111011101001011000011101100111010001100010100101011000010011110001111122112112121112111222211122221122222211211121122211122222212112112111221111111111111111111111", "positions_angstrom": [[0.65, 7.372, 8.498], [7.923, 1.244, 8.726], [8.606, 9.774, 5.713], [10.164, 5.753, 17.497], [1.457, 5.193, 10.528], [7.777, 6.92, 9.902], [7.054, 9.508, 6.156], [6.714, 7.841, 10.705], [7.875, 2.855, 9.074], [6.856, 8.976, 11.909], [3.577, 5.791, 7.088], [4.633, 0.267, 11.05], [9.646, 9.429, 8.021], [1.666, 3.479, 5.161], [9.147, 7.754, 10.029], [0.365, 2.667, 7.259], [7.17, 2.934, 16.633], [4.4, 6.52, 13.493], [6.63, 6.561, 6.891], [2.725, 1.775, 6.783], [2.504, 6.864, 6.489], [7.392, 6.573, 8.336], [2.256, 0.399, 16.736], [0.642, 1.127, 11.294], [8.782, 5.782, 16.538], [6.426, 0.661, 8.464], [5.459, 0.289, 9.665], [8.84, 4.238, 11.346], [10.016, 9.482, 6.453], [9.395, 3.806, 5.388], [9.077, 3.216, 10.099], [8.077, 5.556, 10.779], [3.762, 3.614, 10.127], [0.58, 0.2, 6.27], [8.008, 3.345, 12.399], [1.262, 1.297, 7.272], [8.175, 3.65, 7.702], [7.003, 2.709, 5.462], [6.429, 3.181, 9.863], [3.866, 6.099, 10.899], [0.353, 3.848, 6.113], [1.536, 0.612, 8.701], [5.041, 6.431, 7.18], [3.056, 0.003, 10.806], [3.737, 4.37, 6.342], [4.097, 5.453, 12.371], [5.783, 1.675, 5.771], [3.136, 2.977, 5.777], [3.551, 0.385, 15.831], [4.432, 2.27, 5.044], [2.078, 9.39, 17.424], [7.929, 3.869, 6.115], [2.99, 5.051, 10.013], [1.504, 0.219, 10.3], [6.676, 9.743, 7.729], [6.801, 7.912, 5.986], [5.627, 1.62, 7.406], [6.175, 0.134, 5.33], [5.217, 4.286, 12.148], [0.434, 5.36, 6.729], [0.163, 8.031, 6.036], [10.293, 8.52, 9.212], [0.733, 9.268, 10.276], [0.914, 1.177, 16.204], [7.485, 10.381, 16.151], [0.928, 6.899, 6.942], [2.892, 5.455, 8.52], [7.207, 5.324, 6.004], [5.142, 3.192, 10.916], [1.074, 5.386, 12.085], [10.212, 4.506, 12.181], [7.235, 8.163, 13.301], [9.428, 0.536, 15.827], [2.165, 0.117, 21.905], [10.909, 8.222, 23.915], [8.985, 3.835, 19.211], [2.262, 5.488, 19.724], [3.912, 1.533, 22.388], [3.784, 7.628, 15.766], [9.088, 7.635, 18.576], [7.414, 0.163, 23.86], [2.017, 3.895, 18.508], [10.91, 6.782, 22.392], [7.603, 5.524, 17.628], [9.122, 2.065, 14.548], [9.065, 5.782, 19.544], [5.661, 7.896, 22.101], [4.844, 6.023, 17.944], [2.164, 10.429, 19.738], [4.382, 3.118, 16.84], [5.662, 9.37, 23.49], [9.172, 5.368, 21.906], [3.911, 0.164, 23.861], [9.158, 7.894, 22.104], [3.93, 7.912, 17.676], [2.211, 6.893, 18.214], [7.283, 6.414, 20.278], [7.408, 8.222, 23.918], [5.661, 2.648, 22.098], [7.413, 5.412, 23.86], [5.662, 4.119, 23.489], [3.851, 2.759, 18.764], [9.785, 10.038, 14.1], [10.914, 5.413, 23.865], [3.912, 5.414, 23.863], [3.912, 8.224, 23.916], [9.172, 0.116, 21.906], [2.164, 5.366, 21.906], [10.914, 0.162, 23.863], [10.956, 7.88, 17.643], [10.999, 1.192, 20.266], [9.162, 2.645, 22.103], [3.903, 1.297, 20.3], [9.156, 4.637, 15.478], [2.53, 4.928, 12.803], [2.161, 7.895, 22.105], [8.309, 7.211, 15.812], [7.782, 8.746, 17.404], [3.91, 6.784, 22.39], [7.409, 6.783, 22.392], [2.162, 9.369, 23.491], [4.06, 9.38, 19.267], [5.644, 1.275, 18.309], [1.952, 4.693, 15.622], [5.666, 0.12, 21.905], [10.913, 2.972, 23.912], [9.162, 9.368, 23.49], [7.41, 2.974, 23.914], [2.164, 2.645, 22.101], [2.164, 4.118, 23.49], [9.408, 0.061, 19.729], [3.914, 2.973, 23.915], [7.407, 9.571, 19.223], [5.488, 5.51, 19.856], [7.411, 1.535, 22.39], [10.928, 6.279, 20.221], [9.109, 1.207, 18.068], [9.165, 4.118, 23.49], [5.682, 0.005, 19.788], [7.483, 1.369, 20.284], [7.662, 2.55, 18.606], [10.913, 1.532, 22.389], [5.663, 5.369, 21.904], [3.902, 6.724, 20.287], [5.341, 9.652, 12.013], [4.888, 1.768, 11.616], [5.878, 7.351, 14.857], [3.873, 4.202, 20.158], [5.787, 4.526, 16.848], [6.376, 5.182, 15.061], [0.662, 3.696, 16.721], [2.516, 1.215, 18.183], [10.993, 9.287, 19.481], [5.977, 3.778, 18.922], [0.595, 7.554, 15.621], [5.556, 1.176, 16.017], [7.966, 10.117, 11.688], [9.743, 9.382, 16.953], [9.345, 1.052, 12.459], [5.879, 8.324, 17.025], [2.287, 6.483, 14.68], [6.172, 2.183, 14.279], [9.619, 7.924, 14.036], [0.728, 6.757, 12.884], [7.583, 3.426, 14.411]]}, "notes_on_the_results": {"known_limit": "Where our DFT code holds a lanthanide's 4f shell in the core, it uses pslibrary's PAW files with an added f projector. That projector was set by agreement with VASP, so a repeat in VASP isn't wholly independent. "}, "run_times": ["melt and quench of 2 cells with the learned potential PET-MAD, 64 runs (165 atoms): 3,005 to 5,240 s each on 4 vCPUs (AMD EPYC).", "r²SCAN relaxation in our DFT code, 128 runs (165 atoms): 149 to 958 s each on 16 vCPUs (AMD EPYC, Intel Xeon).", "HSE06 single point in our DFT code, 4 runs (165 atoms): 611 to 1,019 s each on 16 vCPUs (AMD EPYC, Intel Xeon)."]}